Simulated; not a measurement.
{"formula": "Hf7Sb2As2", "space_group": "Imm2", "property": "electric field gradients and quadrupole couplings", "method": {"name": "r²SCAN", "program": "dft", "known_error": "In our tests on 74 crystals, 83 quadrupole couplings of various elements lay typically 10% from the measured ones, and within 25% four times in five, though small ones can be far off."}, "notes": ["The gradients are for atoms at rest. Vzz is the tensor's principal value of largest size. A coupling is the size of eQVzz/h, for the isotope's tabulated quadrupole moment Q (Stone, IAEA, INDC(NDS)-0833, 2021). A site's number counts its element's sites in the structure's order.", "Spin–orbit coupling is left out, which can move the gradients at and beside Hf and Sb. In our tests it moved some heavy elements' by next to nothing, and Bi's in Bi₂Se₃ by over half."], "caution": "Some of these results are doubtful; see the notes after them.", "structure": {"cell": {"a": 3.655, "b": 14.762, "c": 8.522}, "sites": [["Hf", "2a", 0, 0, 0], ["Hf", "4d", 0, 0.1242, 0.411], ["Hf", "4d", 0, 0.3241, 0.6203], ["Hf", "4d", 0, 0.3446, 0.2295], ["Sb", "2a", 0, 0, 0.6677], ["Sb", "2b", 0, 0.5, 0.7683], ["As", "4d", 0, 0.2421, 0.92]], "relaxed_in": "r²SCAN", "starting_structure": "a calculated one from the Alexandria database"}, "values": {"sites": {"Hf1": {"Vzz_1e21_V_per_m2": 7.86, "asymmetry": 0.65, "isotope": "177Hf", "quadrupole_coupling_size_MHz": 640, "highest_NQR_line_MHz": 131}, "Hf2": {"Vzz_1e21_V_per_m2": -4.86, "asymmetry": 0.1, "isotope": "177Hf", "quadrupole_coupling_size_MHz": 396, "highest_NQR_line_MHz": 84.8}, "Hf3": {"Vzz_1e21_V_per_m2": -2.14, "asymmetry": 0.86, "isotope": "177Hf", "quadrupole_coupling_size_MHz": 175, "highest_NQR_line_MHz": 34.5}, "Hf4": {"Vzz_1e21_V_per_m2": -5.92, "asymmetry": 0.72, "isotope": "177Hf", "quadrupole_coupling_size_MHz": 482, "highest_NQR_line_MHz": 97.7}, "Sb1": {"Vzz_1e21_V_per_m2": -10.3, "asymmetry": 0.03, "isotope": "121Sb", "quadrupole_coupling_size_MHz": 135, "highest_NQR_line_MHz": 40.4}, "Sb2": {"Vzz_1e21_V_per_m2": 2.26, "asymmetry": 0.86, "isotope": "121Sb", "quadrupole_coupling_size_MHz": 29.7, "highest_NQR_line_MHz": 8.03}, "As": {"Vzz_1e21_V_per_m2": -6.59, "asymmetry": 0.67, "Vzz_axis": "along a", "isotope": "75As", "quadrupole_coupling_size_MHz": 49.5, "highest_NQR_line_MHz": 26.5}}}, "ground_state": {"method": "r²SCAN", "program": "dft", "energy_above_hull_meV_per_atom": 67, "magnetic_order": "none"}, "notes_on_the_results": {"notes": ["By Löwdin's projections, As's p orbital along the axis of Vzz holds 1.27 electrons, and the two across it 1.24 each on average. These counts move charge from anions to cations, so they compare only between sites with like neighbours, and to about 0.03 electron. In our tests an imbalance of under 0.2 electron followed the gradient poorly.", "At Hf1, Hf2, Hf3, Hf4, Sb1 and Sb2, a coarser mesh of k-points may change the gradient by up to a quarter, or by 0.04 × 10²¹ V/m² where it is small.", "Where the asymmetry is near 1, Vzz's sign and axis say little."]}, "run_times": {"this_property": ["r²SCAN single point with electric field gradients, 2 runs (11 atoms): 40 s (480 k-points) and 61 s (960 k-points) on 16 vCPUs (Intel Xeon).", "r²SCAN single point (11 atoms, 480 k-points): 44 s on 16 vCPUs (Intel Xeon).", "Together these used 39 vCPU-minutes."]}}